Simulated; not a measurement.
{"formula": "Cu3TaS4", "space_group": "P-43m", "property": "point defect", "of": {"defect": "interstitial H"}, "method": {"name": "r²SCAN supercell at one k-point, searched from several starting structures in PBEsol, corrected for its size, and set against HSE06's band edges", "program": "VASP 6.6.1, with our DFT code for the band edges and the permittivity, and pydefect 0.10.1 for the correction", "known_error": "Hydrogen's levels were 0.07 eV from measured ones on average in eight semiconductors; formation energies were 0.5 eV off for Schottky and Frenkel pairs, nearly all in halides, and a like calculation of neutral oxygen vacancies was 0.8 eV off."}, "notes": ["Charges from +1 to −1 were calculated, in a supercell of 48 atoms whose images lie 9.5 Å apart. There, at one mean-value k-point, away from Γ, VASP relaxed ten defect structures with PBEsol, and then, with r²SCAN, the best at each charge that the defect held. A relaxation stops, often at its first step in the second functional, once it is predicted to gain under 4 meV more in the first or 8 meV in the second, and that gain is counted. One that runs out of steps may have up to 50 meV left. The size correction (after Kumagai and Oba) uses a static permittivity of 6.1.", "H₂ is taken as no richer than at 1000 K and 1 bar, and all else is at 0 K. Steam and hydrogen's other gaseous compounds are counted only as solids at 0 K, so in a crystal that hydrogen reduces easily the true formation energy is higher.", "Only its likeliest places were calculated, so a lower one may have been missed. Only the nearest neighbours are listed, so longer bonds may be left out. HSE06 often makes so wide a gap too narrow, by a few tenths of an eV or, in the widest, by over 2 eV, so levels may lie further from one edge or both than is given, and one just inside the true gap may be missed. The edges' error also passes into the formation energies of charged states, and of those with a shallow or localised carrier.", "The remaining notes are on the crystal's structure and ground state.", "r²SCAN puts Cu's and Ag's filled d levels too high, so such a compound's gap is typically 0.6 to 1.1 eV too narrow, and can close."], "caution": "Some of these results are doubtful; see the notes after them.", "structure": {"cell": {"a": 5.493}, "sites": [["Cu", "3c", 0, 0.5, 0.5], ["Ta", "1b", 0.5, 0.5, 0.5], ["S", "4e", 0.2576, 0.2576, 0.2576]], "relaxed_in": "r²SCAN", "starting_structure": "a calculated one from the Materials Project"}, "values": {"host_band_gap_eV": 2.92, "stable_charges": [1, 0, -1], "transition_levels": [{"charges": "+1/0", "above_valence_band_eV": 1.42, "below_conduction_band_eV": 1.5}, {"charges": "0/-1", "above_valence_band_eV": 1.77, "below_conduction_band_eV": 1.15}], "formation_energy_with_fermi_level_at_valence_band_top_eV": {"+1": 0.77, "0": 2.19, "-1": 3.96}, "formation_energy_with_fermi_level_in_mid_gap_eV": 2.19, "growth_for_these_energies": {"favours_the_defect": "most", "chemical_potentials_from_elements_at_0_K_eV": {"H": -0.71}, "in_equilibrium_with": ["H₂ gas at 1000 K and 1 bar"]}, "unpaired_electrons": {"+1": 0, "0": 1, "-1": 0}, "capture_of_a_carrier": {"charge_before": 1, "captures": "electron", "zero_phonon_line_eV": 1.5, "relaxation_energy_eV": 0.6, "mean_phonon_energy_meV": null, "huang_rhys_factor": null, "classical_barrier_to_nonradiative_capture_eV": null, "emission_peak_if_radiative_eV": 0.9, "emission_width_at_300_K_eV": 0.46}}, "ground_state": {"method": "r²SCAN", "program": "our DFT code", "energy_above_hull_meV_per_atom": 0, "magnetic_order": "none"}, "notes_on_the_results": {"notes": ["Aligned by the mean electrostatic potential, HSE06's valence-band top lies 0.64 eV below r²SCAN's, and its conduction-band bottom 0.18 eV above r²SCAN's, whose gap is 2.10 eV with the supercell's settings. These values leave out spin–orbit coupling, which narrows the ground state's gap by 0.05 eV. Unless it is said below, a deep level stays put while those edges move, so its depth changes by that edge's shift.", "At a charge of +1, it has 1 S at 1.35 Å. At a charge of 0, with one unpaired electron and 59% of the atoms' spin on one Cu, one H and two S, it has 1 Cu at 1.63 Å and 1 Ta at 1.98 Å. At a charge of −1, it has 1 Ta at 1.79 Å and 1 Cu at 2.14 Å.", "At a charge of +1 the defect can capture an electron from the conduction-band bottom, which frees 1.50 eV. The atoms then rearrange, by 8.7 amu^½ Å in mass-weighted distance, and give 0.60 eV to phonons, so the emission peaks at 0.90 eV. An atom moves by 1.5 Å or more, so that distance is too long if a like site lies nearer. By the forces that set off that motion, the phonons' mean energy is 42 meV, and so the Huang–Rhys factor is 14. That makes the band 0.38 eV wide at half its height in the cold, and 0.46 eV at 300 K. The two states' parabolas cross 0.33 eV up, which is the classical barrier to capture without light. Any error in HSE06's gap passes into these energies. One pair of parabolas doesn't describe so long a move, so the phonons' energy, the Huang–Rhys factor and the barrier can't be trusted. In our tests in GaN, this method's emission peaks were 0.15 to 0.9 eV too low."]}, "run_times": {"this_property": ["Our DFT code, r²SCAN single point (8 atoms, 54 k-points): 5 s on 4 vCPUs (AMD EPYC 9R45).", "Our DFT code, HSE06 single point with band energies (8 atoms, 54 k-points, bands at 4 k-points): 18 s on 16 vCPUs (AMD EPYC).", "Our DFT code, r²SCAN single point with band energies (8 atoms, 108 k-points, bands at 4 k-points): 3 s on 4 vCPUs (AMD EPYC).", "Our DFT code, r²SCAN DFPT Γ-point phonons, permittivity and Born charges with their ground state (8 atoms, 5×5×5 k-mesh, further k-points of its own for the field's response): 19 s on 16 vCPUs (AMD EPYC).", "pydefect, finite-size charge corrections, 11 runs: 2 s each on 4 vCPUs, summing to 22 s.", "Its runs, timed or not, include those on the perfect crystal, and any on an element, but not those behind its hull of competing phases."]}}